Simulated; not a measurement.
{"formula": "HfPd2Cu", "space_group": "Pmmn", "property": "optical response and colour of a metal", "method": {"name": "r²SCAN", "program": "dft", "known_error": "In our tests on 21 metals, its reflectance near 633 nm missed the measured one by 4 percentage points in the median, but by 19 to 28 in copper, TiN and AuAl₂, and in an earlier test by 38 in VN."}, "notes": ["The spectrum is that of independent particles, without local fields or spin–orbit coupling. The free electrons' damping isn't calculated, but taken as 0.1 eV. The transitions between bands are smeared by 0.1 eV, and their lifetimes, which would smooth peaks and dips, are left out.", "A reflectance is a flat surface's at normal incidence, and the colour is that of its mirror reflection in daylight. They and ε are means over polarisations. The film is free-standing and has that mean ε, and the sunlight is AM1.5G. The sphere is far smaller than the wavelength, and a value for a range is a mean over photon energy. The dip is the lowest clear local minimum from 390 to 750 nm, and its place is only rough.", "r²SCAN puts the filled d bands of Cu too high, so any transitions from them begin too low, in a true metal by some tenths of an eV.", "The lowest plasmon is taken as the first energy at which ε₁ rises through zero with an ε₂ under 2, or under 5 if that zero is sharp. The strongest peak of energy loss can lie far higher. Over 8 eV ε₁ often grazes zero, so the plasmon can be many eV wide, and another zero could have counted. Its energy hasn't been tested against measurement."], "caution": "The crystal's structure or ground state is in some doubt; see the notes after the results.", "structure": {"origin_choice": 2, "cell": {"a": 4.567, "b": 5.55, "c": 4.827}, "sites": [["Hf", "2a", 0.25, 0.25, 0.1574], ["Pd", "4e", 0.25, 0.5003, 0.6745], ["Cu", "2b", 0.25, 0.75, 0.187]], "relaxed_in": "r²SCAN", "starting_structure": "a calculated one from the Alexandria database"}, "values": {"unscreened_plasma_energy_of_free_electrons_eV": 5.11, "least_unscreened_plasma_energy_over_polarisations_eV": 4.16, "polarisation_of_plasmon_and_onset": "along a", "lowest_plasmon_eV": 11.25, "interband_onset_eV": null, "reflectance_percent": {"450 nm": 48, "550 nm": 50, "633 nm": 49, "650 nm": 48}, "permittivity_at_633_nm": {"ε1": 8.0, "ε2": 17}, "dip_in_reflectance": {"wavelength_nm": 740, "reflectance_percent": 45}, "interband_ε2": {"0.5 eV": 27, "0.75 eV": 25, "1 eV": 21, "1.25 eV": 16, "1.5 eV": 15, "2 eV": 17, "3 eV": 17, "5 eV": 10}, "colour_CIELAB": {"L*": 76, "a*": -1, "b*": 1, "C*": 2}, "sunlight_absorbed_by_an_opaque_piece_percent": 46, "daylight_through_a_10_nm_film_percent": 24, "width_of_hyperbolic_range_eV": 0.0, "absorption_of_a_small_sphere_in_water_um2_per_um3": {"400 to 700 nm": 13, "700 to 1350 nm": 7.2}, "mean_interband_ε2_from_800_to_2500_nm": 20}, "ground_state": {"method": "r²SCAN", "program": "dft", "energy_above_hull_meV_per_atom": 32, "magnetic_order": "none"}, "notes_on_the_results": {"notes": ["The free electrons' plasma energy is 5.11 eV (5.7 along a, 5.3 along b and 4.2 along c). The plasmon is given for light polarised along a, where the crystal conducts best. That polarisation's ε₁ first rises through zero at 1.64 eV, but with an ε₂ of 9.9 that is too damped to count as a plasmon. The lowest zero that is sharp, or has little loss, is the plasmon at 11.25 eV.", "Up to 8 eV, the mean ε₂ of the transitions between bands has a local peak of 19 at 2.4 eV. For light polarised along a, the ε₂ of the transitions between bands is already over 1 at 0.3 eV, the lowest energy that is looked at, so no onset is given. A clear window, in which it stays under 1 just above the plasmon, is looked for only where the plasmon lies under 5 eV.", "At 633 nm, by axis, ε is 6.6 + 15i along a, −2.1 + 20i along b and 19 + 15i along c. Depending on the polarisation, it reflects 44% along a, 56% along b and 46% along c, a contrast of 12 points.", "Between 0.5 and 5 eV, a small sphere of it in water absorbs with its most prominent peak at 1.54 eV, where its cross-section for each volume is 9.9 μm² per μm³ and ε is −3.5 + 9.6i for the polarisation that absorbs most. By 5 eV that cross-section has risen further, to 51. The sphere's plasmon needs ε₁ near −3.5 and a small ε₂.", "From 3.94 eV to 4.93 eV, ε₁ is negative for one polarisation and positive for another, and that is the widest of several such stretches. But to count as hyperbolic it has to be larger in size than ε₂ in both, and no such range is 0.05 eV wide. Within that stretch it comes nearest at 4.12 eV, where ε is 2.2 + 9.0i along a, −2.8 + 12i along b and −0.81 + 11i along c.", "The remaining notes are on the crystal's structure and ground state.", "Another structure of this formula, one from OQMD in space group I4/mmm, lies 11 meV per atom below the crystal."]}, "run_times": {"this_property": ["r²SCAN single point with independent-particle optics (8 atoms, 490 k-points, 245-point k-mesh for the optics, 152 bands, k·p interpolation between the k-points): 2.1 min on 4 vCPUs (AMD EPYC)."]}}